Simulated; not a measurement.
{"formula": "MoPt2Ge2Si", "space_group": "Pmc2_1", "property": "plasma frequency and Fermi velocity", "method": {"name": "r²SCAN", "program": "The DFT code and BoltzTraP2 26.3.1", "known_error": "In our tests on 28 metals, its plasma frequencies missed the measured ones by 13% in the median and were mostly too high, most of all in the magnets Fe and FeSn, at 1.7 and 2.6 times the measured."}, "notes": ["BoltzTraP2 interpolated the bands from 495 irreducible k-points. The sums over the Fermi surface are at 300 K, without spin–orbit coupling. The plasma frequency is Drude's, unscreened. All electrons are taken to have one mean free path λ, which isn't calculated. Correlations that make electrons heavier are left out."], "structure": {"cell": {"a": 3.576, "b": 9.325, "c": 5.595}, "sites": [["Mo", "2a", 0, 0.105, 0], ["Pt", "2a", 0, 0.2189, 0.4962], ["Pt", "2b", 0.5, 0.4722, 0.506], ["Ge", "2b", 0.5, 0.0653, 0.3242], ["Ge", "2b", 0.5, 0.2766, 0.8177], ["Si", "2a", 0, 0.3775, 0.1638]], "relaxed_in": "r²SCAN", "starting_structure": "a calculated one from the Open Quantum Materials Database"}, "values": {"plasma_frequency_eV": 3.47, "rms_fermi_velocity_1e5_m_per_s": 5.96, "resistivity_times_mean_free_path_1e-16_ohm_m2": 25.3, "lowest_plasma_frequency_eV": 2.48, "highest_plasma_frequency_eV": 4.03, "resistivity_times_mean_free_path_along_best_axis_1e-16_ohm_m2": 20.2, "resistivity_times_mean_free_path_along_worst_axis_1e-16_ohm_m2": 49.5}, "ground_state": {"method": "r²SCAN", "program": "dft", "energy_above_hull_meV_per_atom": 12, "magnetic_order": "none"}, "notes_on_the_results": {"notes": ["The plasma frequency is 4.03 eV along a, 3.71 along c and 2.48 along b, with a root mean square of 3.47. On their own k-mesh, these sums have 0.20 states per eV and atom at the Fermi level.", "The resistivity times λ is 20.2 × 10⁻¹⁶ Ω m² along c, 20.4 along a and 49.5 along b, with a harmonic mean of 25.3."]}, "run_times": {"this_property": ["r²SCAN single point with band energies, 5 runs (12 atoms, 240 k-points): from 8 s (bands at 84 k-points) to 43 s (bands at 320 k-points) on 16 vCPUs, summing to 2.8 min.", "BoltzTraP2, band interpolation and Boltzmann transport, 3 runs (12 atoms, 4 bands): from 3 s (189 irreducible k-points) to 4 s (495 irreducible k-points) on 4 vCPUs (Intel Xeon), summing to 11 s.", "Together these used 46 vCPU-minutes."]}}